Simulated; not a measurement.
{"film": "Mo", "face": "Mo(110)", "precursor": "Mo(N(CH3)2)4", "co_reactants": ["CH3OH"], "about": "A calculated cycle of thermal atomic layer deposition (ALD), in growth on one face of the film itself, so it says nothing of nucleation on another material. Its values are calculated, and use a measurement only where they say so. The precursor and the process may never have been tried, and volatility wasn't calculated. * marks an adsorbed species, (g) a gas and (s) a solid. Formulas show which atoms are joined, and no multiple bonds.", "caveat": "In rev-vdW-DF2's tests of this slab with Cl, CO and an adatom, a finer k-mesh than the energies' moved an energy of adsorption by up to 0.03 eV (1.5%), a wider cell (where the site was the same) by 0.02 eV (0.8%), and more held layers by 0.02 eV (0.9%), where the percentages are of those energies' mean size.", "series": ["Thermal ALD on Mo(110) with CH3OH, in which the metal's precursor changes", "Thermal ALD on Mo(110) from Mo(N(CH3)2)4, in which the co-reactant changes", "Thermal ALD from Mo(N(CH3)2)4 and CH3OH, in which the film or its face changes"], "conditions": "Mo(N(CH3)2)4 at 10 Pa for 2 s, then CH3OH at 100 Pa for 10 s, each followed by 5 s in vacuum.", "method": {"slab": "The slab was cut from the crystal at rev-vdW-DF2's lattice (a = 3.149 Å), and is 6.7 Å thick, with its lowest 50% of atoms held.", "dft": "Plane-wave PAW DFT in our DFT code. Each adsorbed fragment and each step was calculated alone on a slab about 11 to 14 Å wide. Learned potentials proposed poses and paths, and rev-vdW-DF2 gave the structures and the adsorbates' harmonic vibrations. r²SCAN+rVV10, optB88-vdW and RPBE are single points on those. optB88-vdW is close kin to rev-vdW-DF2, so their agreement shows little. RPBE has no dispersion, and can leave a molecule unbound on those structures, which acts as a false barrier to its landing, so its kinetics means little for bulky precursors.", "network": "The steps were listed by rule: the loss of each ligand, the scissions of small fragments, chosen transfers of H and of ligands, and the ways to volatile products. A step outside that list may be faster. A metal complex or silane that any of our cycles doses is taken only in the pose in which it lands, even where a step makes it on the face. Some have a form that is lower by 0.2 to about 2 eV, so such a step can be far too slow. A larger ligand breaks down only by the one or two routes that a rough search with the learned potential PET-MAD found easiest, and takes H in one order. That choice matters: for one Ru precursor, adding other cycles' carbon fragments cut the growth 7 to 600 times, and the precursor's own deposition thousands of times.", "rates": "Harmonic transition-state theory, on the adsorbates' own modes less a saddle's lowest, with those under 50 cm⁻¹ raised to that, and ideal gases with their full entropy. There's no tunnelling, and equivalent paths count once. Diffusion and a molecule's landing in its adsorbed state are assumed to have no barrier. An atom joins or leaves a solid, with no barrier, as a bare adatom. On a flat face a lone one usually lies well above the solid, so the last ligand may leave more easily at a real step or island. A metal atom can also do so with one of the face's O, as at a kink, and in a further run with one halogen. Either can give etching, which may or may not be real. Where DFT's layers of a compound film's own elements, or of Al or Zn, gather into islands, atoms also pass straight between those and the solids, which can speed etching as well as growth, though a step's values are a lone adatom's. Other atoms first have to leave theirs.", "simulation": "Our own mean-field rate equations, with 15 sites a nm² and nothing fitted to measurements, ran from the clean face for up to 100 cycles. Residues can go on building up for thousands, so even a growth that isn't marked as still changing may later fall, or stop. By-products never return, one with a metal, Si or B but no C or H leaves no faster than its vapour pressure in that functional allows (where it isn't also a reactant, and the calculated solids and 100 Pa of O2 can make it up; RPBE's is often many powers of ten above the others', and can give false etching), and the face keeps its structure. In a cycle, residues stay on top and block the face, and a solid that their chemical potentials favour is only noted. The precursor was also run by itself, on the steps that all its cycles on this face share, and once more with its metal's carbides, nitrides, oxides and phosphides free to grow and one atomic layer of the film within reach. Any carbon of its own can also become graphite, with no barrier, in a third such run, and in no other. In those three its own O, and its N except on a nitride, are crowded as its other fragments are. No other solid has a surface of its own, so the model can miss the growth of an oxide that ends a real window. The cycles ended sooner only where they repeated exactly, or were very slow to integrate. Any others are marked as still changing if their deposit varied by over 5% plus 0.005 atoms a nm² in the last 30, unless they swing. A swing's mean can depend on the time steps. Bare foreign adatoms that are under 1e-20 a site name no solid, unless the face also holds islands of them, or bare carbon chains.", "crowding": "A fragment's binding weakens as in DFT's layers of it, or of one with the same two or more atoms other than H, and steeply beyond the densest, which a small cell can make too sharp for a large ligand. Any other, and NH3, is raised by the layer's spreading pressure times its van der Waals footprint, and if it's volatile by at most its binding. Any attraction in DFT's layers is left out, unless single atoms gather into islands. A gas with a calculated vapour pressure counts as volatile above 1e-4 Pa, a sharp switch that can itself start or stop the growth. Only this cycle's own layers lend their curves, so another cycle on this face may crowd the same fragment differently. A molecule that may lie on top of the layer takes almost no room, so one that evaporates slowly can pile up past a layer. A metal complex's saddle is raised as its reactants are, and any other by the mean of its two sides. There are no hydrogen bonds between unlike species, so NH3 and H2O are hindered too much. In 5678 of our rev-vdW-DF2 calculations of a fragment or a saddle in a layer of another, made after this rule was chosen, the mean rise was 0.52 eV, and 0.80 eV by this rule, whose mean error was 0.50 eV (77% of the rises' mean size). 40% of those layers were of O, CO, Cl or F, and 75% on pure metals. A full layer can jam, since a step's products need their whole size in it, which can give a false lack of growth. Growth can be very sensitive to those sizes: making one residue 7% smaller cut one cycle's a hundredfold, and giving fragments that differ only in H their own sizes, in place of one, moved some onsets by over 200 K, in several functionals alike. The model also assumes that H crowds only H, that bare metal atoms crowd only each other, that a co-reactant's own O, N, halogen, Si, B, Al or Zn species crowd only each other (but for O beside a halide or oxide precursor), and that all the rest crowd each other. In DFT's layers those groups do crowd each other. The assumption stands in for a real layer's defects and for reactions on top of it, so the groups' amounts can add up to more than a real face holds. One further run has a single group. Where a layer was calculated in two cells, and its lone fragment binds more strongly in the wider one than in the narrower, that gain is left out, as is any smaller repulsion."}, "checks_against_measurements": ["This model missed our pass mark against published processes (70% of each outcome right, and temperatures within 50 K, better than guessing their median and 75% in order). So did an earlier version, whose cases guided its changes. It ran at its own doses, on flat faces, and is fitted to no case, but wasn't built blind to any. Growth counted, self-limited or not, at any temperature that the paper tried, unless one foreign solid stayed favoured. The figures are rev-vdW-DF2's. Its new cases are too few for a pass. Of 6 processes that grew the metal, it grew it in 3, but all of those are just old cases with one more dose. In 6 that grew an oxide or a nitride, it grew no metal, but nothing else either. For 7 precursors, its temperatures of decomposition were a mean 219 K from the published ones (42% of the absolute temperature; +162 K with its sign), or 120 K (23%; +40 K) if their carbon can become graphite, against 85 K for guessing their median. Many of the published ones are only upper bounds, and one is disputed. On the old cases, which are no test of the changes, it grew the metal in 19 of the 24 that did (RPBE in 4, and rev-vdW-DF2 in 2 if every adsorbate crowds every other), and wrongly in 3 of the 11 that didn't. It was off by 78 K (16%; +58 K) in 18 lowest reported temperatures of growth, against 47 K for guessing, and by 267 K (50%; +255 K) in 8 of decomposition, or 126 K (24%; +37 K) with graphite, against 86 K. Temperatures outside 50 to 650 °C count as those ends, and without graphite 9 of the 15 precursors didn't decompose below 650 °C. Most of the processes that grew the metal burn the ligands of Ru, Rh or Ir, and none confirms the model's growth from a chloride, or of a silicide or an aluminide.", "Against the tabulated enthalpies of 26 whole reactions of 12 precursors (halides, carbonyls and RuO₄), for each molecule of precursor, the mean absolute error was 1.57 eV (47% of the mean size) in rev-vdW-DF2, 1.59 (47%) in r²SCAN+rVV10, 1.94 (57%) in optB88-vdW and 1.76 (52%) in RPBE. Every one was too far uphill in every method, so the methods' spread doesn't show this error. VASP repeated three of them in all but RPBE, and was a further 0.05 to 0.36 eV uphill (2% to 13% of the error). In rev-vdW-DF2, 93 differences between them of over 0.3 eV (5.1 on average) were 15% off, and 95% had the right sign. So rev-vdW-DF2 missed our pass mark (0.5 eV and 15%). For 3 that burn two precursors' ligands, the mean absolute error was 5.53 eV (8.9% of the mean size) in rev-vdW-DF2, 4.46 (7.1%) in r²SCAN+rVV10, 5.67 (9.1%) in optB88-vdW and 4.88 (7.8%) in RPBE. So rev-vdW-DF2 missed our pass mark (the same).", "Against 15 barriers of small molecules on Ru, Rh, Ir and NiAl, derived from measurements (three are those of functionals that match molecular beams, one of them RPBE), the mean absolute error was 0.41 eV (46% of the mean size) in rev-vdW-DF2, 0.50 (55%) in r²SCAN+rVV10, 0.35 (39%) in optB88-vdW and 0.16 (18%) in RPBE. On average rev-vdW-DF2 put the 7 from the gas 0.56 eV (77%) too low, the 5 splittings on the surface 0.29 eV (31%) too low and the 3 recombinations 0.28 eV (22%) too high. In rev-vdW-DF2, 29 differences between them of over 0.2 eV (0.87 on average) were 58% off, and 86% had the right sign. So rev-vdW-DF2 missed our pass mark (0.2 eV and 25%, with differences under 50% off and 85% right in sign). RPBE met it. Trends between faces are barely tested. No measured case had a halogen, a precursor or a large ligand, or was on Mo or a silicide.", "Against 9 binding energies of H, O and small molecules on Ru, Rh and Ir, derived from measurements, the mean absolute error was 0.33 eV (29% of the mean size) in rev-vdW-DF2, 0.49 (43%) in r²SCAN+rVV10, 0.33 (29%) in optB88-vdW and 0.29 (25%) in RPBE. In rev-vdW-DF2, all of them were too strong. RPBE's error is mostly that of NH₃ and two alkanes, which it binds too weakly or not at all. In rev-vdW-DF2, 7 differences between them of over 0.2 eV (0.61 on average) were 25% off, and 100% had the right sign. So rev-vdW-DF2 missed our pass mark (0.2 eV and 25%, with differences under 50% off and 85% right in sign). Trends between faces are barely tested. No measured case had a halogen, a precursor or a large ligand, or was on Mo or a compound."], "this_network": {"fragments": 62, "steps": {"with a saddle": 105, "with no saddle on their lowest proposed path": 1, "with an estimated top": 3}, "layers": 17}, "how_steps_are_given": "Each functional's list is the reaction energy and the barrier (electronic, in eV), and log10 of the rate constant per second at 200, 300 and 400 °C. All are for the bare face, and count from reactants that lie apart, so crowding changes them. A rate is the constant times each reactant's coverage, and a landing's is for one site at its dose's pressure. The bonds and the prefactor are rev-vdW-DF2's, and the prefactor goes with the electronic barrier at 300 °C. The lists of fastest steps rank only scissions, chosen transfers and desorption, and not additions or most other reverse steps, which may be faster.", "cycle": {"simulation": "rev-vdW-DF2's at 400 °C", "outcome": "no growth of Mo, with solid C favoured", "route": "A closed route for one unit of film, which doesn't run at any useful rate. It's pieced together from the commonest steps in any of that simulation's cycles, with a preference for taking up a co-reactant and for ordinary by-products.", "net": {"reaction": "Mo(N(CH3)2)4(g) + 4 CH3OH(g) → Mo(s) + 4 HCN(g) + 4 CO(g) + 12 H2(g) + 4 CH3(g)", "electronic energy, and free energy at 200, 300 and 400 °C with each gas at 1 bar, in eV": {"rev-vdW-DF2": [19.79, 3.84, 1.23, -1.4], "r²SCAN+rVV10": [20.65, 4.7, 2.1, -0.54], "optB88-vdW": [19.13, 3.18, 0.57, -2.06], "RPBE": [17.08, 1.13, -1.48, -4.11]}, "agreement": "The functionals disagree on the sign at 300 °C, where they differ by up to 3.58 eV, or 266% of its mean size.", "by_other_methods": {"about": "Enthalpy at 298 K, partly from measurement. The gases and the solid's free atoms are in each method, in Gaussians, with rev-vdW-DF2's vibrations. The atoms condense by their elements' measured enthalpies of sublimation (CRC Handbook, 2000), and a compound forms from its elements in rev-vdW-DF2. It has no spin–orbit coupling, whose lowering of a heavy atom would put deposition further downhill. No rate or simulation uses it. Against the tabulated enthalpies of 12 reductions of gaseous halides and oxides by H₂, the mean absolute error was 0.46 eV (20% of the mean size) in ωB97M-V, 0.55 (23%) in ωB97M(2) and 0.35 (15%) in CCSD(T). So ωB97M-V missed our pass mark (0.5 eV and 15%). On the 26 reactions by which the slabs' methods were checked, the mean absolute error was 0.72 eV (21% of the mean size) in ωB97M-V, 0.85 (25%) in ωB97M(2) and 0.32 (9.4%) in CCSD(T). On the 3 that burn ligands, the mean absolute error was 1.68 eV (2.7% of the mean size) in ωB97M-V, 1.68 (2.7%) in ωB97M(2) and 0.32 (2.1%) in CCSD(T) (on the 1 that gave a value). No scored case had Rh or Ir.", "enthalpy_at_25_°C_eV": {"CCSD(T)": 13.84, "ωB97M-V": 14.68, "ωB97M(2)": 14.62}}}, "doses": [{"dose": "Mo(N(CH3)2)4", "sum": "Mo(N(CH3)2)4(g) → Mo(s) + 12 H2(g) + 2 C2* + 4 CN*", "steps": [{"step": "Mo(N(CH3)2)4(g) → Mo(N(CH3)2)4*", "rev-vdW-DF2": [-4.01, 0.0, 3.7, 3.6, 3.6], "r²SCAN+rVV10": [-4.4, 0.0, 3.7, 3.6, 3.6], "optB88-vdW": [-3.98, 0.0, 3.7, 3.6, 3.6], "RPBE": [-0.48, 0.0, -0.5, -1.3, -1.8]}, {"step": "Mo(N(CH3)2)4* → Mo(N(CH3)2)3* + N(CH3)2*", "rev-vdW-DF2": [-1.55, 0.05, 12.4, 12.5, 12.6], "r²SCAN+rVV10": [-1.57, 0.05, 12.4, 12.5, 12.5], "optB88-vdW": [-1.57, 0.04, 12.5, 12.6, 12.6], "RPBE": [-2.1, 0.0, 13.0, 13.1, 13.1], "bonds_at_the_saddle": "Mo–N 2.77 Å", "log10_prefactor": 12.9}, {"step": "Mo(N(CH3)2)3* → Mo(N(CH3)2)2* + N(CH3)2*", "rev-vdW-DF2": [-0.82, 0.54, 7.4, 8.4, 9.0], "r²SCAN+rVV10": [-0.87, 0.54, 7.3, 8.3, 9.0], "optB88-vdW": [-0.78, 0.54, 7.3, 8.3, 9.0], "RPBE": [-0.64, 0.5, 7.8, 8.7, 9.3], "bonds_at_the_saddle": "Mo–N 2.90 Å", "log10_prefactor": 13.1}, {"step": "Mo(N(CH3)2)2* → Mo(CH3NCH2)(N(CH3)2)* + H*", "rev-vdW-DF2": [-0.77, 0.82, 5.5, 6.7, 7.5], "r²SCAN+rVV10": [-0.88, 0.84, 5.3, 6.5, 7.4], "optB88-vdW": [-0.64, 0.95, 4.1, 5.6, 6.6], "RPBE": [-0.55, 1.03, 3.3, 4.9, 6.0], "bonds_at_the_saddle": "C–H 1.37 Å", "log10_prefactor": 13.9}, {"step": "Mo(CH3NCH2)(N(CH3)2)* → Mo(N(CH3)2)* + CH3NCH2*", "rev-vdW-DF2": [0.54, 0.98, 2.6, 4.5, 5.8], "r²SCAN+rVV10": [0.56, 1.04, 2.1, 4.0, 5.3], "optB88-vdW": [0.53, 0.95, 2.9, 4.7, 6.0], "RPBE": [0.47, 0.94, 3.2, 4.9, 6.1], "bonds_at_the_saddle": "Mo–N 2.92 Å", "log10_prefactor": 13.1}, {"step": "Mo(N(CH3)2)* → Mo* + N(CH3)2*", "rev-vdW-DF2": [-0.13, 0.48, 7.9, 8.7, 9.4], "r²SCAN+rVV10": [-0.15, 0.46, 8.1, 9.0, 9.5], "optB88-vdW": [-0.12, 0.48, 7.9, 8.7, 9.3], "RPBE": [-0.07, 0.55, 7.1, 8.1, 8.8], "bonds_at_the_saddle": "Mo–N 2.54 Å", "log10_prefactor": 13.0}, {"step": "N(CH3)2* → CH3NCH2* + H*", "times": "3", "rev-vdW-DF2": [-0.8, 0.67, 7.1, 8.1, 8.8], "r²SCAN+rVV10": [-0.91, 0.65, 7.3, 8.3, 8.9], "optB88-vdW": [-0.7, 0.78, 5.9, 7.1, 8.0], "RPBE": [-0.68, 0.76, 6.1, 7.3, 8.1], "bonds_at_the_saddle": "C–H 1.40 Å", "log10_prefactor": 14.0}, {"step": "CH3NCH2* → CH3NCH* + H*", "times": "4", "rev-vdW-DF2": [-0.65, 0.35, 10.7, 11.2, 11.5], "r²SCAN+rVV10": [-0.75, 0.35, 10.7, 11.2, 11.5], "optB88-vdW": [-0.62, 0.38, 10.4, 10.9, 11.3], "RPBE": [-0.59, 0.38, 10.4, 10.9, 11.3], "bonds_at_the_saddle": "C–H 1.55 Å", "log10_prefactor": 14.3}, {"step": "CH3NCH* → CH3N* + CH*", "times": "4", "rev-vdW-DF2": [-1.0, 0.79, 5.2, 6.6, 7.6], "r²SCAN+rVV10": [-1.09, 0.85, 4.6, 6.1, 7.2], "optB88-vdW": [-1.04, 0.75, 5.6, 7.0, 7.9], "RPBE": [-1.05, 0.79, 5.2, 6.6, 7.6], "bonds_at_the_saddle": "C–N 1.96 Å", "log10_prefactor": 13.5}, {"step": "CH3N* → CH2N* + H*", "times": "4", "rev-vdW-DF2": [-0.17, 0.48, 8.4, 9.0, 9.5], "r²SCAN+rVV10": [-0.22, 0.47, 8.4, 9.0, 9.5], "optB88-vdW": [-0.12, 0.54, 7.6, 8.4, 9.0], "RPBE": [-0.05, 0.58, 7.2, 8.1, 8.7], "bonds_at_the_saddle": "C–H 1.56 Å", "log10_prefactor": 13.2}, {"step": "CH2N* → HCN* + H*", "times": "4", "rev-vdW-DF2": [-0.71, 0.38, 10.4, 10.9, 11.2], "r²SCAN+rVV10": [-0.86, 0.31, 11.2, 11.5, 11.8], "optB88-vdW": [-0.62, 0.48, 9.3, 10.0, 10.5], "RPBE": [-0.59, 0.49, 9.3, 9.9, 10.4], "bonds_at_the_saddle": "C–H 1.35 Å", "log10_prefactor": 14.2}, {"step": "HCN* → CN* + H*", "times": "4", "rev-vdW-DF2": [-0.12, 1.12, 2.9, 4.8, 6.1], "r²SCAN+rVV10": [-0.18, 1.14, 2.7, 4.6, 5.9], "optB88-vdW": [-0.11, 1.14, 2.7, 4.6, 5.9], "RPBE": [-0.08, 1.16, 2.5, 4.4, 5.8], "bonds_at_the_saddle": "C–H 1.65 Å", "log10_prefactor": 14.6}, {"step": "CH* → C* + H*", "times": "4", "rev-vdW-DF2": [-0.01, 1.11, 2.3, 4.2, 5.5], "r²SCAN+rVV10": [-0.03, 1.18, 1.5, 3.5, 4.9], "optB88-vdW": [0.04, 1.17, 1.6, 3.6, 5.0], "RPBE": [0.16, 1.24, 0.9, 3.0, 4.5], "bonds_at_the_saddle": "C–H 1.53 Å", "log10_prefactor": 13.9}, {"step": "2 C* → C2*", "times": "2", "rev-vdW-DF2": [-0.13, 1.65, -4.3, -1.3, 0.9], "r²SCAN+rVV10": [-0.1, 1.72, -5.0, -1.9, 0.4], "optB88-vdW": [-0.21, 1.57, -3.5, -0.6, 1.4], "RPBE": [-0.35, 1.39, -1.5, 1.1, 2.8], "bonds_at_the_saddle": "C–C 2.06 Å", "log10_prefactor": 13.2}, {"step": "2 H* → H2*, with no saddle by assumption", "times": "12", "note": "Many starts of H2* fell apart as they relaxed on the learned potential PET-MAD, so the simulation lets it split and rejoin with no saddle, beside any path that has one. DFT didn't test that.", "reaction_energy_eV": {"rev-vdW-DF2": 1.01, "r²SCAN+rVV10": 1.13, "optB88-vdW": 0.99, "RPBE": 0.95}}, {"step": "H2* → H2(g)", "times": "12", "rev-vdW-DF2": [0.4, 0.4, 10.5, 11.1, 11.6], "r²SCAN+rVV10": [0.49, 0.49, 9.5, 10.3, 10.9], "optB88-vdW": [0.35, 0.35, 11.0, 11.6, 11.9], "RPBE": [0.21, 0.21, 12.6, 12.8, 13.0], "log10_prefactor": 14.7}, {"step": "Mo* → Mo(s)", "reaction_energy_eV": {"rev-vdW-DF2": -1.12, "r²SCAN+rVV10": -1.18, "optB88-vdW": -1.03, "RPBE": -0.99}}]}, {"dose": "CH3OH", "sum": "4 CH3OH(g) + 2 C2* + 4 CN* → 4 HCN(g) + 4 CO(g) + 4 CH3(g)", "steps": [{"step": "CH3OH(g) → CH3OH*", "times": "4", "rev-vdW-DF2": [-0.84, 0.0, 5.2, 5.1, 5.1], "r²SCAN+rVV10": [-0.96, 0.0, 5.2, 5.1, 5.1], "optB88-vdW": [-0.87, 0.0, 5.2, 5.1, 5.1], "RPBE": [-0.27, 0.0, 4.4, 4.1, 4.0]}, {"step": "CH3OH* → CH3O* + H*", "times": "4", "rev-vdW-DF2": [-1.57, 0.25, 11.6, 11.7, 11.9], "r²SCAN+rVV10": [-1.69, 0.25, 11.5, 11.7, 11.8], "optB88-vdW": [-1.58, 0.28, 11.2, 11.4, 11.6], "RPBE": [-1.29, 0.41, 9.8, 10.3, 10.6], "bonds_at_the_saddle": "O–H 1.18 Å", "log10_prefactor": 13.9}, {"step": "CH3O* → CH3* + O*", "times": "4", "rev-vdW-DF2": [-1.51, 1.2, 2.1, 4.2, 5.7], "r²SCAN+rVV10": [-1.65, 1.34, 0.6, 3.0, 4.7], "optB88-vdW": [-1.44, 1.19, 2.3, 4.4, 5.8], "RPBE": [-1.38, 1.17, 2.4, 4.5, 5.9], "bonds_at_the_saddle": "C–O 2.02 Å", "log10_prefactor": 14.8}, {"step": "CN* + H* → HCN*", "times": "4", "rev-vdW-DF2": [0.12, 1.24, 0.5, 2.8, 4.4], "r²SCAN+rVV10": [0.18, 1.32, -0.4, 2.1, 3.8], "optB88-vdW": [0.11, 1.25, 0.4, 2.7, 4.3], "RPBE": [0.08, 1.24, 0.5, 2.8, 4.4], "bonds_at_the_saddle": "C–H 1.65 Å", "log10_prefactor": 13.7}, {"step": "HCN* → HCN(g)", "times": "4", "rev-vdW-DF2": [3.36, 3.36, -18.3, -12.1, -7.8], "r²SCAN+rVV10": [3.65, 3.65, -21.4, -14.7, -10.0], "optB88-vdW": [3.23, 3.23, -16.9, -11.0, -6.8], "RPBE": [2.58, 2.58, -9.9, -5.2, -1.9], "log10_prefactor": 17.4}, {"step": "C2* → 2 C*", "times": "2", "rev-vdW-DF2": [0.13, 1.78, -5.2, -2.0, 0.3], "r²SCAN+rVV10": [0.1, 1.82, -5.6, -2.3, 0.1], "optB88-vdW": [0.21, 1.78, -5.1, -1.9, 0.4], "RPBE": [0.35, 1.74, -4.7, -1.5, 0.7], "bonds_at_the_saddle": "C–C 2.06 Å", "log10_prefactor": 13.7}, {"step": "CH3* → CH3(g)", "times": "4", "rev-vdW-DF2": [2.68, 2.68, -11.1, -6.3, -2.9], "r²SCAN+rVV10": [2.65, 2.65, -10.8, -6.0, -2.7], "optB88-vdW": [2.58, 2.58, -10.0, -5.3, -2.1], "RPBE": [2.04, 2.04, -4.3, -0.7, 1.9], "log10_prefactor": 17.3}, {"step": "C* + O* → CO*", "times": "4", "rev-vdW-DF2": [1.73, 2.56, -13.8, -9.0, -5.7], "r²SCAN+rVV10": [1.88, 2.79, -16.1, -11.0, -7.4], "optB88-vdW": [1.71, 2.54, -13.5, -8.8, -5.5], "RPBE": [1.4, 2.42, -12.3, -7.8, -4.7], "bonds_at_the_saddle": "C–O 1.88 Å", "log10_prefactor": 13.5}, {"step": "CO* → CO(g)", "times": "4", "rev-vdW-DF2": [1.97, 1.97, -4.7, -1.1, 1.4], "r²SCAN+rVV10": [2.17, 2.17, -6.7, -2.8, -0.1], "optB88-vdW": [1.91, 1.91, -4.0, -0.5, 1.8], "RPBE": [1.45, 1.45, 0.9, 3.5, 5.3], "log10_prefactor": 16.2}]}]}, "competing_reactions": {"fastest_steps_of_each_reactant_and_ligand": {"Mo(N(CH3)2)4*": [{"step": "Mo(N(CH3)2)4* → Mo(N(CH3)2)3* + N(CH3)2*", "values": "as above"}, {"step": "Mo(N(CH3)2)4* → Mo(CH3NCH2)(N(CH3)2)3* + H*", "rev-vdW-DF2": [-1.2, 0.39, 10.0, 10.6, 10.9], "r²SCAN+rVV10": [-1.3, 0.44, 9.6, 10.2, 10.6], "optB88-vdW": [-1.07, 0.45, 9.4, 10.0, 10.5], "RPBE": [-1.12, 0.21, 11.9, 12.1, 12.3], "bonds_at_the_saddle": "C–H 1.51 Å", "log10_prefactor": 14.0}, {"step": "Mo(N(CH3)2)4* + H* → Mo(N(CH3)2)3* + HN(CH3)2*", "rev-vdW-DF2": [-0.8, 1.39, -1.6, 1.0, 2.8], "r²SCAN+rVV10": [-0.75, 1.47, -2.4, 0.3, 2.2], "optB88-vdW": [-0.86, 1.42, -2.0, 0.6, 2.5], "RPBE": [-1.62, 1.33, -1.0, 1.5, 3.2], "bonds_at_the_saddle": "Mo–N 2.28 Å, N–H 1.35 Å", "log10_prefactor": 13.2}, {"step": "Mo(N(CH3)2)4* → Mo(N(CH3)2)4(g)", "rev-vdW-DF2": [4.01, 4.01, -20.4, -13.1, -7.9], "r²SCAN+rVV10": [4.4, 4.4, -24.6, -16.5, -10.9], "optB88-vdW": [3.98, 3.98, -20.1, -12.8, -7.7], "RPBE": [0.48, 0.48, 13.0, 13.1, 13.1], "log10_prefactor": 22.2}], "CH3OH*": [{"step": "CH3OH* → CH3O* + H*", "values": "as above"}, {"step": "CH3OH* → CH3OH(g)", "rev-vdW-DF2": [0.84, 0.84, 7.7, 9.1, 10.0], "r²SCAN+rVV10": [0.96, 0.96, 6.4, 8.0, 9.1], "optB88-vdW": [0.87, 0.87, 7.4, 8.8, 9.8], "RPBE": [0.27, 0.27, 13.0, 13.1, 13.1], "log10_prefactor": 16.5}, {"step": "N(CH3)2* + CH3OH* → HN(CH3)2* + CH3O*", "rev-vdW-DF2": [-0.82, 0.44, 7.6, 8.5, 9.0], "r²SCAN+rVV10": [-0.87, 0.47, 7.4, 8.2, 8.8], "optB88-vdW": [-0.87, 0.41, 8.0, 8.7, 9.3], "RPBE": [-0.81, 0.4, 8.1, 8.8, 9.3], "bonds_at_the_saddle": "O–H 0.99 Å, N–H 2.16 Å", "log10_prefactor": 12.3}], "N(CH3)2*": [{"step": "N(CH3)2* + CH3OH* → HN(CH3)2* + CH3O*", "values": "as above"}, {"step": "N(CH3)2* → CH3NCH2* + H*", "values": "as above"}]}, "the_precursor_alone": {"about": "One dose and purge of the precursor on the clean face at 400 °C, in rev-vdW-DF2's simulation.", "gases_given_off_less_taken_up_per_nm2": {"H2(g)": 12, "Mo(N(CH3)2)4(g)": -1.0, "N2(g)": 0.11}, "left_on_each_nm2": {"N*": 3.9, "C2*": 3.8, "C*": 0.65}, "one_of_its_routes": "Mo(N(CH3)2)4(g) → Mo(s) + 12 H2(g) + 4 C2* + 4 N*", "steps": [{"step": "Mo(N(CH3)2)4(g) → Mo(N(CH3)2)4*", "values": "as above"}, {"step": "Mo(N(CH3)2)4* → Mo(N(CH3)2)3* + N(CH3)2*", "values": "as above"}, {"step": "Mo(N(CH3)2)3* → Mo(N(CH3)2)2* + N(CH3)2*", "values": "as above"}, {"step": "Mo(N(CH3)2)2* → Mo(CH3NCH2)(N(CH3)2)* + H*", "values": "as above"}, {"step": "Mo(CH3NCH2)(N(CH3)2)* → Mo(N(CH3)2)* + CH3NCH2*", "values": "as above"}, {"step": "Mo(N(CH3)2)* → Mo* + N(CH3)2*", "values": "as above"}, {"step": "N(CH3)2* → CH3NCH2* + H*", "times": "3", "values": "as above"}, {"step": "CH3NCH2* → CH3NCH* + H*", "times": "4", "values": "as above"}, {"step": "CH3NCH* → CH3N* + CH*", "times": "4", "values": "as above"}, {"step": "CH3N* → CH2N* + H*", "times": "4", "values": "as above"}, {"step": "CH2N* → HCN* + H*", "times": "4", "values": "as above"}, {"step": "HCN* → CN* + H*", "times": "4", "values": "as above"}, {"step": "CN* → C* + N*", "times": "4", "rev-vdW-DF2": [-0.51, 1.45, -1.8, 0.8, 2.7], "r²SCAN+rVV10": [-0.58, 1.51, -2.5, 0.3, 2.2], "optB88-vdW": [-0.52, 1.43, -1.6, 1.0, 2.8], "RPBE": [-0.43, 1.41, -1.4, 1.2, 3.0], "bonds_at_the_saddle": "C–N 1.88 Å", "log10_prefactor": 13.6}, {"step": "CH* → C* + H*", "times": "4", "values": "as above"}, {"step": "2 C* → C2*", "times": "4", "values": "as above"}, {"step": "2 H* → H2*, with no saddle by assumption", "times": "12", "values": "as above"}, {"step": "H2* → H2(g)", "times": "12", "values": "as above"}, {"step": "Mo* → Mo(s)", "values": "as above"}]}, "by_thermodynamics": {"about": "Each reactant's most favourable overall reaction by itself or with the film, whatever its rate, among the calculated solids and this network's gases, by rev-vdW-DF2's free energy at 300 °C.", "Mo(N(CH3)2)4": {"reaction": "23 Mo(s) + Mo(N(CH3)2)4(g) → 8 Mo2C(s) + 4 Mo2N(s) + 12 H2(g)", "electronic energy, and free energy at 200, 300 and 400 °C with each gas at 1 bar, in eV": {"rev-vdW-DF2": [-6.61, -15.47, -16.73, -18.03], "r²SCAN+rVV10": [-4.98, -13.84, -15.09, -16.4], "optB88-vdW": [-6.14, -14.99, -16.25, -17.55], "RPBE": [-2.38, -11.24, -12.49, -13.79]}, "agreement": "The functionals agree on the sign at 300 °C, where they differ by up to 4.24 eV, or 28% of its mean size."}, "CH3OH": {"reaction": "5/2 Mo(s) + CH3OH(g) → Mo2C(s) + 1/2 MoO2(s) + 2 H2(g)", "electronic energy, and free energy at 200, 300 and 400 °C with each gas at 1 bar, in eV": {"rev-vdW-DF2": [-1.41, -2.13, -2.19, -2.26], "r²SCAN+rVV10": [-1.32, -2.03, -2.09, -2.16], "optB88-vdW": [-1.53, -2.25, -2.31, -2.38], "RPBE": [-0.63, -1.35, -1.41, -1.48]}, "agreement": "The functionals agree on the sign at 300 °C, where they differ by up to 0.90 eV, or 45% of its mean size."}}, "decomposition_in_the_gas": {"method": "Single points in Gaussian bases in our DFT code, on PBE0-D3(BJ) structures, for the single steps that a search with the learned potential OrbMol-v2 found likeliest. Saddles have transition-state theory's rates, and bonds that break without one a ceiling, from rejoining at every collision. The rates are for 10 Pa of the vapour in 100 Pa of N2, and are forward ones alone, so less is lost where the products rejoin. Surfaces, chains and routes of several steps aren't counted, and can be far faster. Against 5 measured rates of silanes' and aluminium alkyls' eliminations at high pressure, the rates were off by a mean factor of 18.1 in ωB97M-V, 19.8 in PBE0-D3(BJ) and 86.0 in r²SCAN-D4. As free-energy barriers, in ωB97M-V, 8 differences between them of over 0.2 eV (0.68 on average) were 29% off, and 100% had the right sign. So ωB97M-V missed our pass mark (tenfold, with differences under 50% off and 85% right in sign). No transition metal's rate was checked, nor the slowing at low pressure. These rates aren't in the simulation.", "Mo(N(CH3)2)4": {"fastest_at_400_°C": "Mo(N(CH3)2)4 → Mo(N(CH3)2)3(CH3N) + CH3", "log10 of a ceiling on the calculated channels' forward rate per second at 200, 300 and 400 °C": {"ωB97M-V": [-1.0, 2.5, 5.1], "PBE0-D3(BJ)": [0.7, 4.1, 6.2], "r²SCAN-D4": [4.8, 6.6, 6.8], "ωB97M(2)": [0.7, 4.1, 6.2]}}, "CH3OH": {"fastest_at_400_°C": "CH3OH → CH3 + OH", "log10 of a ceiling on the calculated channels' forward rate per second at 200, 300 and 400 °C": {"ωB97M-V": [-27.2, -20.1, -15.0], "PBE0-D3(BJ)": [-26.3, -19.3, -14.4], "r²SCAN-D4": [-24.5, -17.9, -13.2], "ωB97M(2)": [-27.5, -20.3, -15.2], "CCSD(T)": [-26.8, -19.7, -14.8]}}}}, "simulated_growth": {"about": "Simulated every 25 °C. Growth is the metal's atoms a nm² in the last cycle, and counts from 0.15. It's unlimited, as in chemical vapour deposition, if it's over 30 or if a dose of the precursor by itself still deposits over a quarter as much after 200 to 1,900 s of it, on the shared steps, which lack any traps or routes that this cycle's add. That deposit may then still be changing, by tenfold or more. What one reactant deposits otherwise is named at about that share, and etching is a net loss of the metal. Such rates assume an endless supply of gas. Self-limited growth needn't be saturated, since the cycle may clear the residues that stop a reactant by itself. A window is where growth is self-limited, the metal's share of the deposit is within 9 at.% of the film's, the precursor doesn't go on depositing with its residues, and no foreign solid is named. One is named only if it's favoured at the end of every dose (in unlimited growth, of the precursor's), among the elements and the incomplete set of compounds, nearly all binary, that were calculated. The face also has to hold over one atom a nm² of each of its foreign elements, even if only in whole ligands, so a solid may be favoured within a window too. Of several, the one that gains most for each of its atoms is named, though another may be more stable. All four functionals put every checked deposition from a halide, a carbonyl or RuO4 too far uphill, by about half of its enthalpy's mean size, so a lack of growth, or etching, may be false even where they agree.", "doubt": "The precursor's carbon has no sink in the model's main runs, so any that stays shuts the face, and limits the growth by assumption. A lack of deposition by the precursor alone, or a window's upper end, is therefore no sign that it's stable. In the other limit, if its carbon can also become graphite with no barrier, which may be too easy, the precursor alone first goes on depositing at 525 °C in rev-vdW-DF2. Only bare C atoms and chains become graphite, so any other fragments can jam the face, and delay that by over 100 K. Near or below the simulated amounts of C*, DFT's layers rebuild the face or react, so their saturation is unsure, and a real face may go on reacting.", "rev-vdW-DF2": {"outcomes": {"50 to 525 °C": "no growth of Mo, with solid C favoured", "550 to 650 °C": "no growth of Mo, with solid MoC favoured"}, "°C": [100, 150, 200, 250, 300, 350, 400], "Mo in a cycle": [0, 0, 0, 0, 0, 0, 0], "Mo from the precursor alone, with no sink for its carbon": [0, 0, 0, 0, 0, 0, 0], "Mo from the precursor alone, if its residues can form solids, and its carbon graphite, with no barrier": [0.0064, 0, 0, 0, 0, 0, 0], "C left in broken ligands by its first dose": [9.6, 9.5, 8.9, 8.9, 8.8, 8.6, 8.3], "at_400_°C_where_the_cycles_give_no_growth": {"left_on_each_nm2": {"O*": 9.0, "C2*": 6.7, "C*": 0.86}}}, "r²SCAN+rVV10": {"outcomes": {"50 to 525 °C": "no growth of Mo, with solid C favoured", "550 to 650 °C": "no growth of Mo, with solid MoC favoured"}, "°C": [100, 150, 200, 250, 300, 350, 400], "Mo in a cycle": [0, 0, 0, 0, 0, 0, 0], "Mo from the precursor alone, with no sink for its carbon": [0, 0, 0, 0, 0, 0, 0], "Mo from the precursor alone, if its residues can form solids, and its carbon graphite, with no barrier": [0, 0, 0, 0, 0, 0, 0], "C left in broken ligands by its first dose": [8.2, 11, 9.1, 8.9, 8.9, 8.8, 8.7], "at_400_°C_where_the_cycles_give_no_growth": {"left_on_each_nm2": {"O*": 9.4, "C2*": 7.0, "C*": 0.39}}}, "optB88-vdW": {"outcomes": {"50 to 650 °C": "no growth of Mo, with solid C favoured"}, "°C": [100, 150, 200, 250, 300, 350, 400], "Mo in a cycle": [0, 0, 0, 0, 0, 0, 0], "Mo from the precursor alone, with no sink for its carbon": [0, 0, 0, 0, 0, 0, 0], "Mo from the precursor alone, if its residues can form solids, and its carbon graphite, with no barrier": [0.027, 0, 0, 0, 0, 0, 0], "C left in broken ligands by its first dose": [10, 9.2, 8.9, 8.9, 8.8, 8.6, 8.1], "at_400_°C_where_the_cycles_give_no_growth": {"left_on_each_nm2": {"O*": 9.3, "C2*": 6.6, "C*": 1.0}}}, "RPBE": {"outcomes": {"50 to 100 °C": "no growth of Mo, with solid Mo2C favoured", "125 to 175 °C": "no growth of Mo, with solid C favoured", "200 to 650 °C": "no growth of Mo, with solid Mo2C favoured"}, "°C": [100, 150, 200, 250, 300, 350, 400], "Mo in a cycle": [0, 0, 0, 0, 0, 0, 0], "Mo from the precursor alone, with no sink for its carbon": [0, 0, 0, 0, 0, 0, 0], "Mo from the precursor alone, if its residues can form solids, and its carbon graphite, with no barrier": [0, 0, 0, 0, 0, 0, 0], "C left in broken ligands by its first dose": [2.9, 2.5, 2.5, 2.6, 2.0, 1.5, 1.1], "at_400_°C_where_the_cycles_give_no_growth": {"left_on_each_nm2": {"O*": 7.3, "C2*": 3.9, "C*": 0.71, "N*": 0.58}, "most_limiting_step": "C* + O* → CO*, in the dose and purge of CH3OH. Its barrier on the bare face is 2.42 eV. Made ten times faster both ways, it raises the growth a few cycles later from 2.6e-08 to 6e-08, the most of 4 tried that pile up no residue. Over the last 20 of 200 more cycles the mean growth is 8.2e-07 with that haste, and 4.8e-09 without."}}, "rev-vdW-DF2, if every adsorbate crowds every other": {"50 °C": "no growth of Mo, with solid MoC favoured", "75 to 425 °C": "no growth of Mo, with solid C favoured", "450 to 650 °C": "no growth of Mo, with solid MoC favoured"}}, "one_simulated_cycle": {"about": "Cycle 66 of rev-vdW-DF2's simulation at 400 °C, on each nm². Only the largest amounts are given.", "doses": [{"dose": "Mo(N(CH3)2)4", "gases_given_off_less_taken_up": {}, "left_after_its_purge": {"O*": 9.0, "C2*": 6.7, "C*": 0.86}}, {"dose": "CH3OH", "gases_given_off_less_taken_up": {"H2(g)": 1.8, "CH3OH(g)": -1.3, "HCHO(g)": 0.81, "CO(g)": 0.5}, "left_after_its_purge": {"O*": 9.0, "C2*": 6.7, "C*": 0.86}}]}, "simulated_window_up_to_400_°C": {"rev-vdW-DF2": "none", "r²SCAN+rVV10": "none", "optB88-vdW": "none", "RPBE": "none", "agreement": "No functional has one.", "rev-vdW-DF2, if every adsorbate crowds every other": "none"}}